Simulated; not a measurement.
{"formula": "BiB3O6", "space_group": "Pca2_1", "property": "effective masses", "method": {"name": "r²SCAN without spin–orbit coupling or phonons, as the bare bands' conductivity masses, averaged over each edge's carriers at 300 K", "program": "The DFT code and BoltzTraP2 26.3.1", "known_error": "Without spin–orbit coupling, masses in compounds of Tl, Pb, Bi, Po or At can be far off, and in our tests on two lead chalcogenides were about four times the measured ones or more."}, "notes": ["A carrier's mass is the harmonic mean over directions.", "The distance to the next band is the least at one k-point, among the states within 0.1 eV of the edge.", "Spin–orbit coupling on its heavy atoms can change the masses markedly.", "Values are capped at 50 mₑ. A heavier mass is only rough, and the interpolation's noise can make it far too light.", "Coordinates of k are in the reciprocal axes of the conventional cell.", "The remaining notes are on the crystal's structure and ground state.", "With spin–orbit coupling a gap in r²SCAN is usually too narrow, so it needn't be nearer the real one than the gap without."], "structure": {"cell": {"a": 18.464, "b": 4.461, "c": 4.288}, "sites": [["Bi", "4a", 0.1622, 0.1548, 0], ["B", "4a", 0.0016, 0.8245, 0.0808], ["B", "4a", 0.0723, 0.6717, 0.5529], ["B", "4a", 0.2128, 0.634, 0.5298], ["O", "4a", 0.0181, 0.8722, 0.7263], ["O", "4a", 0.0602, 0.3617, 0.628], ["O", "4a", 0.0679, 0.7365, 0.2231], ["O", "4a", 0.1458, 0.7572, 0.6621], ["O", "4a", 0.2116, 0.3093, 0.5374], ["O", "4a", 0.2244, 0.7466, 0.2114]], "relaxed_in": "r²SCAN", "starting_structure": "a calculated one from the Materials Project"}, "values": {"electron_mass_mₑ": 2.0, "electron_masses_by_direction_mₑ": {"along c": 1.5, "along a": 2.3, "along b": 2.5}, "electron_density_of_states_mass_mₑ": 2.5, "effective_density_of_conduction_states_at_300_K_per_cm3": 1e+20, "conduction_bottom_at": "near k = (0, 0.06, 0)", "distance_to_the_next_conduction_band_eV": 0.0, "hole_mass_mₑ": 1.9, "hole_masses_by_direction_mₑ": {"along c": 0.96, "along b": 1.9, "along a": "over 50"}, "hole_density_of_states_mass_mₑ": 5.3, "effective_density_of_valence_states_at_300_K_per_cm3": 3.1e+20, "valence_top_at": "near k = (0, 0, 0.4)", "distance_to_the_next_valence_band_eV": 0.0}, "ground_state": {"method": "r²SCAN", "program": "dft", "energy_above_hull_meV_per_atom": 0, "magnetic_order": "none"}, "notes_on_the_results": {"notes": ["Holes, whose edge lies at a point near k = (0, 0, 0.4): 0.96 mₑ along c, 1.87 along b and 130 along a, with a harmonic mean of 1.89. Their density-of-states mass, with all bands and valleys, is 5.31 mₑ. At the edge's own wavevector, the next band lies 0.01 eV lower. Among the states within 0.1 eV of the edge, that vertical distance falls to zero.", "The remaining notes are on the crystal's structure and ground state.", "Without spin–orbit coupling, a wide gap in r²SCAN of an oxide of Bi is typically within about 10% of the measured edge of absorption."]}, "run_times": {"this_property": ["r²SCAN single point with band energies, 6 runs (40 atoms, 30 k-points): from 22 s (bands at 42 k-points) to 93 s (bands at 320 k-points) on 16 vCPUs (AMD EPYC), summing to 7.0 min.", "r²SCAN single point with band energies (40 atoms, 30 k-points, bands at 2 k-points): 28 s on 4 vCPUs (AMD EPYC).", "BoltzTraP2, band interpolation and Boltzmann transport (40 atoms, 8 bands, 590 irreducible k-points): 13 s on 4 vCPUs (AMD EPYC).", "Together these used 1.9 vCPU-hours."]}}